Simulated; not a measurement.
{"formula": "LaTiB4", "space_group": "P6/mmm", "property": "relaxed structure and formation energy", "method": {"name": "r²SCAN", "program": "dft", "known_error": "On alloys and other crystals with few anions or none in our tests, it missed measured formation enthalpies by 0.05 eV per atom and volumes by 1.5% on average. Its competing phases and elements may have used any of our builds. Put on one zero, their energies agreed within 0.13 meV per atom in nine of ten, but about one magnetic run in fifty ended in another state."}, "notes": ["A learned potential took the relaxation's first steps, and DFT finished it. No distortion of lower symmetry was looked for, except any that an order of spins or orbitals brings, so the crystal may be unstable against one.", "The hull is built from a list of measured and predicted phases of these elements, in the same method. Most of those were relaxed by a learned potential and then loosely by DFT, which in a few left the potential's cell as it was.", "In our tests the cohesive energies of 22 transition metals missed by 0.4 eV per atom on average, and a compound carries its elements' errors in proportion.", "The states at the Fermi level are averaged over about 0.1 eV.", "Our list of phases has no other structure of this formula, so none was compared."], "values": {"formation_energy_eV_per_atom": -0.689, "energy_above_hull_meV_per_atom": 128, "cohesive_energy_eV_per_atom": 6.25, "band_gap_eV": 0.0, "states_at_fermi_level_per_eV_per_atom": 0.31, "unenhanced_sommerfeld_coefficient_mJ_per_K2_per_mol_of_atoms": 0.74, "density_g_per_cm3": 5.84, "volume_Å3_per_atom": 10.9, "magnetic_order": "none", "dimensions_of_bonding": 3, "is_polar": false, "nearest_neighbours_Å": {"B–B": 1.8, "Ti–B": 2.39, "La–B": 2.93}, "neighbours": {"La": "12 B at 2.93 Å and 6 La at 3.12 Å", "Ti": "12 B at 2.39 Å and 6 Ti at 3.12 Å", "B": "3 B at 1.80 Å, 3 Ti at 2.39 Å and 3 La at 2.93 Å"}, "shortest_distances_of_other_pairs_Å": {"La–Ti": 3.88}, "lowest_mixture_of_other_formulas": [{"formula": "TiB2", "space_group": "P6/mmm", "share_of_atoms": 0.5, "formation_energy_eV_per_atom": -1.115, "structure_is_from": "the Materials Project"}, {"formula": "LaB4", "space_group": "P4/mbm", "share_of_atoms": 0.417, "formation_energy_eV_per_atom": -0.623, "structure_is_from": "the Materials Project"}, {"formula": "La", "share_of_atoms": 0.083}], "energy_above_that_mixture_meV_per_atom": 128}, "structure": {"cell": {"a": 3.121, "c": 7.751}, "sites": [["La", "1a", 0, 0, 0], ["Ti", "1b", 0, 0, 0.5], ["B", "4h", "1/3", "2/3", 0.2982]], "relaxed_in": "r²SCAN", "before_relaxation": {"source": "a calculated one from the Open Quantum Materials Database", "space_group": "P6/mmm", "cell": {"a": 3.124, "c": 7.7}, "sites": [["La", "1a", 0, 0, 0], ["Ti", "1b", 0, 0, 0.5], ["B", "4h", "1/3", "2/3", 0.2966]]}}, "notes_on_the_results": {"notes": ["The formation energy is relative to double hcp La, ω-Ti (lower in r²SCAN than its usual form) and α-rhombohedral B.", "No lower state came from starting with parallel or opposed spins."]}, "run_times": {"relaxation_and_ground_state": ["The learned potential PET-MAD, first guess at the structure, which DFT may not use (6 atoms): 17 s on 4 vCPUs (AMD EPYC).", "r²SCAN single point, 10 runs: from 5 s (6 atoms, 605 k-points, light settings) to 13 s (12 atoms, 363 k-points, spin-polarised, light settings) on 4 vCPUs (Intel Xeon), summing to 76 s.", "r²SCAN single point, 2 runs (12 atoms, spin-polarised, light settings): 8 s (432 k-points) and 10 s (360 k-points) on 16 vCPUs (Intel Xeon).", "r²SCAN relaxation (6 atoms, 720 k-points, 6 steps): 10 s on 4 vCPUs (Intel Xeon).", "r²SCAN single point with band energies (6 atoms, 845 k-points, bands at 260 k-points): 10 s on 4 vCPUs (Intel Xeon).", "Together these used 12 vCPU-minutes."]}}